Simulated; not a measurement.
{"formula": "BaZr2F10", "space_group": "C2/c", "property": "surface energy and band edges", "of": {"face": "(0 0 1)", "termination": "half a plane of F, with half a plane of F at 0.53 Å, half a plane of F at 1.12 Å, Zr at 1.35 Å, F at 2.50 Å, BaF2 at 2.64 Å, F at 2.77 Å, Zr at 3.92 Å, 2 F at 4.18 Å, 2 F at 4.74 Å, 2 F at 5.30 Å and Zr at 5.56 Å beneath it as cut"}, "method": {"name": "r²SCAN on a slab", "program": "dft"}, "notes": ["The cut isn't flat, but goes round some atoms.", "The cut breaks 8.4 Ba–F (2.69 to 2.78 Å) and 4.2 Zr–F (2.15 Å) bonds per nm², for the two new faces together.", "The slab is bare and stoichiometric. A learned potential (PET-OMat) chose its cut and starting positions, from which r²SCAN relaxed it.", "The remaining notes are on the crystal's structure and ground state.", "The gap of a halide in r²SCAN is typically 25 to 35% too narrow, by our tests."], "caution": "Some of these results are doubtful; see the notes after them.", "values": {"surface_energy_J_per_m2": null, "ionisation_energy_eV": null, "electron_affinity_eV": null}, "structure": {"cell": {"a": 6.074, "b": 15.644, "c": 8.779, "beta": 106.65}, "sites": [["Ba", "4e", 0, 0.0699, 0.25], ["Zr", "8f", 0.1874, 0.3447, 0.0972], ["F", "4e", 0, 0.2988, 0.25], ["F", "4e", 0, 0.7987, 0.25], ["F", "8f", 0.1121, 0.3602, 0.5636], ["F", "8f", 0.1487, 0.2068, 0.0701], ["F", "8f", 0.194, 0.0552, 1.0001], ["F", "8f", 0.2412, 0.4328, 0.2663]], "relaxed_in": "r²SCAN", "starting_structure": "a measured one from the Crystallography Open Database", "slab": {"atoms": 52, "thickness_A": 16.8, "surface_cell": {"a": 6.07, "b": 8.39, "gamma": 68.8}}}, "ground_state": {"method": "r²SCAN", "program": "dft", "energy_above_hull_meV_per_atom": 14, "magnetic_order": "none"}, "notes_on_the_results": {"notes": ["More than 3.5 Å below the face, neighbouring atoms move 0.5 Å against each other as the slab relaxes, so it may no longer be a piece of this crystal. So its figures are unreliable, and none is given as a value."], "on_the_method": {"known_error": "None applies, since it gives no value."}}, "run_times": {"this_property": ["The learned potential PET-OMat, first guess at the structure, which DFT may not use (26 atoms): 14 s on 4 vCPUs (AMD EPYC).", "The learned potential PET-OMat, screening and relaxations of candidate slabs, 4 runs: from 2.3 min (at most 128 atoms, 1 face) to 8.3 min (at most 128 atoms, 13 faces) on 16 vCPUs, summing to 21 min.", "r²SCAN relaxation in a fixed cell, 2 runs (78 atoms, 4 k-points, cell with vacuum, 12 steps): 66 s to 2.5 min each on 16 vCPUs.", "r²SCAN single point, 5 runs: from 15 s (26 atoms, 48 k-points) to 1.7 min (78 atoms, 6 k-points, cell with vacuum) on 4 vCPUs (Intel Xeon), summing to 4.5 min.", "r²SCAN relaxation in a fixed cell, 4 runs (cell with vacuum): from 25 s (52 atoms, 6 k-points, 7 steps) to 1.8 min (130 atoms, 4 k-points, 8 steps) on 16 vCPUs (AMD EPYC), summing to 3.4 min.", "r²SCAN single point, 5 runs (cell with vacuum): from 15 s (52 atoms, 12 k-points) to 83 s (130 atoms, 6 k-points) on 16 vCPUs (AMD EPYC), summing to 3.0 min.", "r²SCAN single point (52 atoms, 4 k-points, cell with vacuum): 26 s on 4 vCPUs (AMD EPYC).", "r²SCAN single point with band energies, 2 runs (cell with vacuum): 64 s (78 atoms, 12 k-points, bands at 20 k-points) and 2.6 min (130 atoms, 6 k-points, bands at 17 k-points) on 16 vCPUs (AMD EPYC).", "r²SCAN single point with band energies, 2 runs (26 atoms, bands at 1 k-point): 10 s (12 k-points) and 14 s (24 k-points) on 4 vCPUs (AMD EPYC).", "HSE06 single point with band energies (26 atoms, 12 k-points, bands at 2 k-points): 17 s on 16 vCPUs (AMD EPYC).", "HSE06 single point, 2 runs (cell with vacuum): 44 s (52 atoms, 4 k-points) and 76 s (78 atoms, 2 k-points) on 16 vCPUs (AMD EPYC).", "Together these used 10 vCPU-hours.", "These runs were for 4 cuts of its faces together."]}}